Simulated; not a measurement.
{"material": "amorphous Ti₀.₈Y₀.₂O₁.₉ on GaN", "family": "amorphous insulators on GaN and silicon carbide", "design": {"channel": "GaN", "host": "Ti", "guest": "Y", "share": 0.2, "nitrogen": 0}, "what": "one periodic stack of amorphous Ti₀.₈Y₀.₂O₁.₉ and GaN(0001), with two interfaces", "formula": "Ga120Ti32Y8H18N120O85", "method": "Quenched from the melt with the learned potential PET-MAD, and partly relaxed in r²SCAN with the channel's inner planes held. The barriers use this stack's line-up, HSE06 edges for the channel, and dielectric-dependent PBE0 edges for the vibrating glass. The channel is two mirrored halves, whose backs are capped with hydrogen and face each other across a gap.", "check_against_measurements": {"summary": "Barriers for holes were compared with 18 photoemission values from three groups, mostly of simple oxides on GaN. A change of insulator within one group's values was 0.63 eV off, against 1.03 eV for predicting no change, but among the metal oxides alone it was hardly better than predicting no change. Barriers for electrons failed the same check (1.6 eV off, no better than no change), and oxynitrides, the interface's own dipole and the other properties are unchecked.", "properties": {"barrier for holes": {"bar": "missed, with an error in a change of 0.63 eV, where 0.5 was allowed and predicting no change gives 1.03", "least_change_taken_as_resolved": "0.65 eV"}}, "failed": {"barrier for electrons": "an error in a change of 1.63 eV, against a bar of 0.50 and 1.60 for predicting no change"}}, "caveats": ["The hybrid's gaps of these glasses can miss those of real films by about 2 eV either way. Silica's is 9.9 eV against a measured 8.9 (Afanas'ev and Stesmans, 2000), and MgO's barriers on GaN are 2.3 eV for holes and 0.1 for electrons, against a measured 1.2 and 2.8 (Supardan and colleagues, 2019)."], "caution": "Some of these results are doubtful; see the notes after them.", "against_photoemission": "This very pair wasn't compared. In the check's TiO₂ on GaN, the insulator's conduction edge over the channel's valence edge is 0.53 eV above one group's measured value, and the barrier for holes is 0.34 eV above one group's measured value. This design may miss by another amount.", "quench_ps": 13.8, "barriers_ev": {"electrons": 0.697, "holes": 1.075}, "r2scan_gap_at_one_k_point_ev": 2.376, "largest_force_left_ev_angstrom": 0.054, "structure_from_learned_potential": {"lattice_angstrom": [[9.567, 5.524, 0.0], [-9.567, 5.524, 0.0], [0.0, 0.0, 46.67]], "sites_fractional": [["Ga", 0.9953, 0.4985, 0.6015], ["Ga", 0.1664, 0.8357, 0.6009], ["Ga", 0.9983, 0.0003, 0.6006], ["Ga", 0.1642, 0.3363, 0.6009], ["Ga", 0.3349, 0.6663, 0.6013], ["Ga", 0.3353, 0.1681, 0.6004], ["Ga", 0.4982, 0.4992, 0.5993], ["Ga", 0.6685, 0.8377, 0.6028], ["Ga", 0.4971, 0.9983, 0.6013], ["Ga", 0.6652, 0.336, 0.601], ["Ga", 0.8337, 0.6672, 0.6013], ["Ga", 0.8339, 0.1676, 0.6013], ["N", 0.1657, 0.6659, 0.589], ["N", 0.3331, 0.0011, 0.5865], ["N", 0.1672, 0.1693, 0.5886], ["N", 0.3313, 0.4996, 0.5864], ["N", 0.5008, 0.8335, 0.5876], ["N", 0.4998, 0.3337, 0.5863], ["N", 0.6667, 0.6695, 0.5887], ["N", 0.8319, 0.001, 0.5868], ["N", 0.6654, 0.1675, 0.5888], ["N", 0.8318, 0.5005, 0.5867], ["N", 0.999, 0.8338, 0.5874], ["N", 0.9984, 0.3346, 0.587], ["Ga", 0.1665, 0.6663, 0.5462], ["Ga", 0.3336, 0.0001, 0.5453], ["Ga", 0.1669, 0.1672, 0.5459], ["Ga", 0.3328, 0.4999, 0.5452], ["Ga", 0.5005, 0.8334, 0.5459], ["Ga", 0.5002, 0.3331, 0.545], ["Ga", 0.6672, 0.6678, 0.5461], ["Ga", 0.8327, 0.9999, 0.5456], ["Ga", 0.6666, 0.1668, 0.5462], ["Ga", 0.8332, 0.5, 0.5455], ["Ga", 0.9999, 0.8333, 0.5457], ["Ga", 0.9997, 0.3335, 0.5455], ["N", 0.0, 0.5, 0.5318], ["N", 0.1667, 0.8333, 0.5318], ["N", 0.0, 0.0, 0.5318], ["N", 0.1667, 0.3333, 0.5318], ["N", 0.3333, 0.6667, 0.5318], ["N", 0.3333, 0.1667, 0.5318], ["N", 0.5, 0.5, 0.5318], ["N", 0.6667, 0.8333, 0.5318], ["N", 0.5, 0.0, 0.5318], ["N", 0.6667, 0.3333, 0.5318], ["N", 0.8333, 0.6667, 0.5318], ["N", 0.8333, 0.1667, 0.5318], ["Ga", 0.0, 0.5, 0.4899], ["Ga", 0.1667, 0.8333, 0.4899], ["Ga", 0.0, 0.0, 0.4899], ["Ga", 0.1667, 0.3333, 0.4899], ["Ga", 0.3333, 0.6667, 0.4899], ["Ga", 0.3333, 0.1667, 0.4899], ["Ga", 0.5, 0.5, 0.4899], ["Ga", 0.6667, 0.8333, 0.4899], ["Ga", 0.5, 0.0, 0.4899], ["Ga", 0.6667, 0.3333, 0.4899], ["Ga", 0.8333, 0.6667, 0.4899], ["Ga", 0.8333, 0.1667, 0.4899], ["N", 0.1667, 0.6667, 0.4762], ["N", 0.3333, 1.0, 0.4762], ["N", 0.1667, 0.1667, 0.4762], ["N", 0.3333, 0.5, 0.4762], ["N", 0.5, 0.8333, 0.4762], ["N", 0.5, 0.3333, 0.4762], ["N", 0.6667, 0.6667, 0.4762], ["N", 0.8333, 1.0, 0.4762], ["N", 0.6667, 0.1667, 0.4762], ["N", 0.8333, 0.5, 0.4762], ["N", 0.0, 0.8333, 0.4762], ["N", 1.0, 0.3333, 0.4762], ["Ga", 0.1667, 0.6667, 0.4342], ["Ga", 0.3333, 1.0, 0.4342], ["Ga", 0.1667, 0.1667, 0.4342], ["Ga", 0.3333, 0.5, 0.4342], ["Ga", 0.5, 0.8333, 0.4342], ["Ga", 0.5, 0.3333, 0.4342], ["Ga", 0.6667, 0.6667, 0.4342], ["Ga", 0.8333, 1.0, 0.4342], ["Ga", 0.6667, 0.1667, 0.4342], ["Ga", 0.8333, 0.5, 0.4342], ["Ga", 0.0, 0.8333, 0.4342], ["Ga", 1.0, 0.3333, 0.4342], ["N", 0.0, 0.5, 0.4205], ["N", 0.1667, 0.8333, 0.4205], ["N", 0.0, 0.0, 0.4205], ["N", 0.1667, 0.3333, 0.4205], ["N", 0.3333, 0.6667, 0.4205], ["N", 0.3333, 0.1667, 0.4205], ["N", 0.5, 0.5, 0.4205], ["N", 0.6667, 0.8333, 0.4205], ["N", 0.5, 0.0, 0.4205], ["N", 0.6667, 0.3333, 0.4205], ["N", 0.8333, 0.6667, 0.4205], ["N", 0.8333, 0.1667, 0.4205], ["Ga", 0.0, 0.5, 0.3786], ["Ga", 0.1667, 0.8333, 0.3786], ["Ga", 0.0, 0.0, 0.3786], ["Ga", 0.1667, 0.3333, 0.3786], ["Ga", 0.3333, 0.6667, 0.3786], ["Ga", 0.3333, 0.1667, 0.3786], ["Ga", 0.5, 0.5, 0.3786], ["Ga", 0.6667, 0.8333, 0.3786], ["Ga", 0.5, 0.0, 0.3786], ["Ga", 0.6667, 0.3333, 0.3786], ["Ga", 0.8333, 0.6667, 0.3786], ["Ga", 0.8333, 0.1667, 0.3786], ["N", 0.1667, 0.6667, 0.3649], ["N", 0.3333, 1.0, 0.3649], ["N", 0.1667, 0.1667, 0.3649], ["N", 0.3333, 0.5, 0.3649], ["N", 0.5, 0.8333, 0.3649], ["N", 0.5, 0.3333, 0.3649], ["N", 0.6667, 0.6667, 0.3649], ["N", 0.8333, 1.0, 0.3649], ["N", 0.6667, 0.1667, 0.3649], ["N", 0.8333, 0.5, 0.3649], ["N", 0.0, 0.8333, 0.3649], ["N", 1.0, 0.3333, 0.3649], ["H", 0.3333, 1.0, 0.343], ["H", 0.1667, 0.1667, 0.343], ["H", 0.3333, 0.5, 0.343], ["H", 0.5, 0.8333, 0.343], ["H", 0.6667, 0.6667, 0.343], ["H", 0.6667, 0.1667, 0.343], ["H", 0.8333, 0.5, 0.343], ["H", 0.0, 0.8333, 0.343], ["H", 1.0, 0.3333, 0.343], ["Ga", 0.996, 0.4978, 0.0023], ["Ga", 0.1634, 0.8287, 0.998], ["Ga", 0.9977, 0.9945, 0.0006], ["Ga", 0.1622, 0.3282, 0.0008], ["Ga", 0.3341, 0.664, 0.0003], ["Ga", 0.3278, 0.1603, 0.0001], ["Ga", 0.4981, 0.4965, 0.0001], ["Ga", 0.6653, 0.8294, 0.9991], ["Ga", 0.4978, 0.0006, 0.9993], ["Ga", 0.6619, 0.3301, 0.9998], ["Ga", 0.8298, 0.6622, 0.9998], ["Ga", 0.8321, 0.1629, 0.9989], ["N", 0.1681, 0.6657, 0.0133], ["N", 0.3292, 0.9938, 0.0134], ["N", 0.1636, 0.1616, 0.0142], ["N", 0.3302, 0.4947, 0.0137], ["N", 0.5006, 0.8348, 0.013], ["N", 0.4941, 0.3282, 0.0137], ["N", 0.664, 0.664, 0.014], ["N", 0.8313, 0.996, 0.0135], ["N", 0.6666, 0.1657, 0.013], ["N", 0.8258, 0.4953, 0.0145], ["N", 0.9977, 0.8278, 0.0136], ["N", 0.9957, 0.3303, 0.0139], ["Ga", 0.1676, 0.6676, 0.0553], ["Ga", 0.3327, 0.9987, 0.0552], ["Ga", 0.1666, 0.1658, 0.0558], ["Ga", 0.3331, 0.4992, 0.0555], ["Ga", 0.5007, 0.8341, 0.0551], ["Ga", 0.4993, 0.3327, 0.0555], ["Ga", 0.6667, 0.6667, 0.0555], ["Ga", 0.833, 0.9994, 0.0553], ["Ga", 0.6671, 0.1668, 0.0551], ["Ga", 0.8317, 0.4995, 0.0559], ["Ga", 0.0, 0.8324, 0.0553], ["Ga", 0.9991, 0.3325, 0.0557], ["N", 0.0, 0.5, 0.0694], ["N", 0.1667, 0.8333, 0.0694], ["N", 0.0, 0.0, 0.0694], ["N", 0.1667, 0.3333, 0.0694], ["N", 0.3333, 0.6667, 0.0694], ["N", 0.3333, 0.1667, 0.0694], ["N", 0.5, 0.5, 0.0694], ["N", 0.6667, 0.8333, 0.0694], ["N", 0.5, 0.0, 0.0694], ["N", 0.6667, 0.3333, 0.0694], ["N", 0.8333, 0.6667, 0.0694], ["N", 0.8333, 0.1667, 0.0694], ["Ga", 0.0, 0.5, 0.1113], ["Ga", 0.1667, 0.8333, 0.1113], ["Ga", 0.0, 0.0, 0.1113], ["Ga", 0.1667, 0.3333, 0.1113], ["Ga", 0.3333, 0.6667, 0.1113], ["Ga", 0.3333, 0.1667, 0.1113], ["Ga", 0.5, 0.5, 0.1113], ["Ga", 0.6667, 0.8333, 0.1113], ["Ga", 0.5, 0.0, 0.1113], ["Ga", 0.6667, 0.3333, 0.1113], ["Ga", 0.8333, 0.6667, 0.1113], ["Ga", 0.8333, 0.1667, 0.1113], ["N", 0.1667, 0.6667, 0.125], ["N", 0.3333, 1.0, 0.125], ["N", 0.1667, 0.1667, 0.125], ["N", 0.3333, 0.5, 0.125], ["N", 0.5, 0.8333, 0.125], ["N", 0.5, 0.3333, 0.125], ["N", 0.6667, 0.6667, 0.125], ["N", 0.8333, 1.0, 0.125], ["N", 0.6667, 0.1667, 0.125], ["N", 0.8333, 0.5, 0.125], ["N", 0.0, 0.8333, 0.125], ["N", 1.0, 0.3333, 0.125], ["Ga", 0.1667, 0.6667, 0.1669], ["Ga", 0.3333, 1.0, 0.1669], ["Ga", 0.1667, 0.1667, 0.1669], ["Ga", 0.3333, 0.5, 0.1669], ["Ga", 0.5, 0.8333, 0.1669], ["Ga", 0.5, 0.3333, 0.1669], ["Ga", 0.6667, 0.6667, 0.1669], ["Ga", 0.8333, 1.0, 0.1669], ["Ga", 0.6667, 0.1667, 0.1669], ["Ga", 0.8333, 0.5, 0.1669], ["Ga", 0.0, 0.8333, 0.1669], ["Ga", 1.0, 0.3333, 0.1669], ["N", 0.0, 0.5, 0.1807], ["N", 0.1667, 0.8333, 0.1807], ["N", 0.0, 0.0, 0.1807], ["N", 0.1667, 0.3333, 0.1807], ["N", 0.3333, 0.6667, 0.1807], ["N", 0.3333, 0.1667, 0.1807], ["N", 0.5, 0.5, 0.1807], ["N", 0.6667, 0.8333, 0.1807], ["N", 0.5, 0.0, 0.1807], ["N", 0.6667, 0.3333, 0.1807], ["N", 0.8333, 0.6667, 0.1807], ["N", 0.8333, 0.1667, 0.1807], ["Ga", 0.0, 0.5, 0.2226], ["Ga", 0.1667, 0.8333, 0.2226], ["Ga", 0.0, 0.0, 0.2226], ["Ga", 0.1667, 0.3333, 0.2226], ["Ga", 0.3333, 0.6667, 0.2226], ["Ga", 0.3333, 0.1667, 0.2226], ["Ga", 0.5, 0.5, 0.2226], ["Ga", 0.6667, 0.8333, 0.2226], ["Ga", 0.5, 0.0, 0.2226], ["Ga", 0.6667, 0.3333, 0.2226], ["Ga", 0.8333, 0.6667, 0.2226], ["Ga", 0.8333, 0.1667, 0.2226], ["N", 0.1667, 0.6667, 0.2363], ["N", 0.3333, 1.0, 0.2363], ["N", 0.1667, 0.1667, 0.2363], ["N", 0.3333, 0.5, 0.2363], ["N", 0.5, 0.8333, 0.2363], ["N", 0.5, 0.3333, 0.2363], ["N", 0.6667, 0.6667, 0.2363], ["N", 0.8333, 1.0, 0.2363], ["N", 0.6667, 0.1667, 0.2363], ["N", 0.8333, 0.5, 0.2363], ["N", 0.0, 0.8333, 0.2363], ["N", 1.0, 0.3333, 0.2363], ["H", 0.3333, 1.0, 0.2582], ["H", 0.1667, 0.1667, 0.2582], ["H", 0.3333, 0.5, 0.2582], ["H", 0.5, 0.8333, 0.2582], ["H", 0.6667, 0.6667, 0.2582], ["H", 0.6667, 0.1667, 0.2582], ["H", 0.8333, 0.5, 0.2582], ["H", 0.0, 0.8333, 0.2582], ["H", 1.0, 0.3333, 0.2582], ["O", 0.991, 0.2529, 0.8267], ["Y", 0.8857, 0.2703, 0.7784], ["O", 0.4561, 0.116, 0.8008], ["O", 0.0865, 0.9376, 0.735], ["O", 0.8313, 0.1358, 0.9596], ["Ti", 0.0018, 0.6415, 0.9371], ["O", 0.6712, 0.6558, 0.9175], ["Ti", 0.0006, 0.1649, 0.9393], ["O", 0.9739, 0.998, 0.6393], ["O", 0.1828, 0.1493, 0.8439], ["Ti", 0.8281, 0.5082, 0.6613], ["O", 0.7776, 0.1354, 0.8726], ["O", 0.9798, 0.5264, 0.9647], ["O", 0.2206, 0.0259, 0.6897], ["Ti", 0.5483, 0.0381, 0.7663], ["Ti", 0.6757, 0.1732, 0.7002], ["Ti", 0.0474, 0.1222, 0.8185], ["O", 0.0571, 0.9604, 0.7979], ["O", 0.1261, 0.1311, 0.9159], ["Ti", 0.4813, 0.1687, 0.9389], ["O", 0.821, 0.5086, 0.9162], ["O", 0.8864, 0.9718, 0.8321], ["O", 0.9674, 0.4173, 0.8679], ["Y", 0.3056, 0.2654, 0.8875], ["O", 0.9871, 0.1338, 0.778], ["O", 0.3653, 0.6533, 0.6401], ["Ti", 0.4594, 0.657, 0.8149], ["Y", 0.8696, 0.7454, 0.7222], ["Ti", 0.6648, 0.4961, 0.9346], ["O", 0.5695, 0.1265, 0.9076], ["Ti", 0.5038, 0.5012, 0.7107], ["O", 0.1844, 0.8674, 0.6396], ["O", 0.1124, 0.4823, 0.689], ["O", 0.9097, 0.6151, 0.7521], ["Ti", 0.8518, 0.0137, 0.6612], ["O", 0.7386, 0.3667, 0.7835], ["O", 0.2547, 0.2064, 0.7869], ["O", 0.5241, 0.1847, 0.6853], ["O", 0.4698, 0.9721, 0.6403], ["O", 0.6858, 0.0248, 0.6882], ["O", 0.1116, 0.5924, 0.917], ["O", 0.9055, 0.9308, 0.6945], ["O", 0.0056, 0.4966, 0.7989], ["O", 0.8595, 0.1719, 0.6405], ["O", 0.632, 0.4741, 0.689], ["O", 0.6583, 0.3643, 0.6405], ["Y", 0.498, 0.8275, 0.6713], ["Ti", 0.4259, 0.7711, 0.8773], ["Ti", 0.8223, 0.8183, 0.9335], ["O", 0.9789, 0.4055, 0.742], ["O", 0.921, 0.6033, 0.6946], ["O", 0.5589, 0.8852, 0.754], ["Y", 0.7299, 0.3257, 0.8854], ["O", 0.3761, 0.9934, 0.7485], ["Ti", 0.9982, 0.3356, 0.6662], ["O", 0.012, 0.1855, 0.682], ["O", 0.1409, 0.8254, 0.9581], ["O", 0.8269, 0.8356, 0.7628], ["O", 0.9921, 0.8282, 0.9178], ["O", 0.9545, 0.4674, 0.6407], ["O", 0.843, 0.6465, 0.6404], ["O", 0.5341, 0.3492, 0.9113], ["Ti", 0.3384, 0.4886, 0.6594], ["Ti", 0.1101, 0.0843, 0.7624], ["O", 0.5418, 0.7419, 0.8508], ["O", 0.518, 0.7833, 0.9104], ["Ti", 0.964, 0.2573, 0.8705], ["O", 0.6255, 0.3255, 0.9601], ["O", 0.4379, 0.4022, 0.7435], ["O", 0.4648, 0.464, 0.6381], ["O", 0.6734, 0.1634, 0.7409], ["Ti", 0.3048, 0.0873, 0.8271], ["O", 0.3715, 0.6596, 0.962], ["Y", 0.1509, 0.502, 0.8314], ["O", 0.4347, 0.6087, 0.6904], ["Y", 0.6543, 0.9954, 0.9299], ["O", 0.6809, 0.0897, 0.7967], ["O", 0.164, 0.7201, 0.7281], ["O", 0.8505, 0.6718, 0.8095], ["Y", 0.6845, 0.9759, 0.8361], ["O", 0.3365, 0.707, 0.8142], ["O", 0.505, 0.953, 0.86], ["Ti", 0.1431, 0.9837, 0.9345], ["O", 0.1673, 0.3483, 0.8715], ["O", 0.142, 0.1897, 0.7305], ["O", 0.1618, 0.3728, 0.6406], ["O", 0.3204, 0.4619, 0.8144], ["O", 0.6414, 0.6772, 0.7271], ["Ti", 0.3268, 0.9923, 0.6597], ["O", 0.9973, 0.9876, 0.9603], ["Ti", 0.0288, 0.5416, 0.7174], ["Ti", 0.0885, 0.0766, 0.6998], ["O", 0.9993, 0.2913, 0.9119], ["O", 0.8365, 0.9716, 0.9169], ["O", 0.8238, 0.6606, 0.9599], ["O", 0.3348, 0.488, 0.9151], ["O", 0.4741, 0.6072, 0.7745], ["O", 0.7078, 0.3533, 0.8418], ["O", 0.4289, 0.1944, 0.855], ["O", 0.3173, 0.1297, 0.9606], ["Ti", 0.3832, 0.0007, 0.879], ["O", 0.3534, 0.893, 0.6906], ["O", 0.8312, 0.3255, 0.6866], ["O", 0.3194, 0.8436, 0.8967], ["O", 0.5304, 0.41, 0.8038], ["O", 0.126, 0.2897, 0.9627], ["O", 0.6653, 0.8177, 0.959], ["Ti", 0.1726, 0.4794, 0.9021], ["O", 0.6623, 0.8049, 0.8019], ["O", 0.3667, 0.1684, 0.6399], ["O", 0.3641, 0.3532, 0.6846], ["O", 0.6845, 0.8697, 0.6426], ["O", 0.5113, 0.0359, 0.9597], ["O", 0.5203, 0.5112, 0.9604], ["Ti", 0.6255, 0.768, 0.7606], ["Ti", 0.3953, 0.4025, 0.7823], ["Ti", 0.6023, 0.2949, 0.8115], ["O", 0.2605, 0.6082, 0.8711], ["Ti", 0.8839, 0.5511, 0.7871], ["O", 0.3136, 0.0743, 0.9094], ["Ti", 0.4991, 0.3178, 0.6651], ["Ti", 0.2475, 0.9054, 0.7216], ["O", 0.2542, 0.936, 0.8469], ["Ti", 0.8612, 0.8346, 0.8018], ["Ti", 0.4804, 0.6343, 0.9384]]}, "structure_after_r2scan": {"lattice_angstrom": [[9.567, 5.524, 0.0], [-9.567, 5.524, 0.0], [0.0, 0.0, 46.67]], "sites_fractional": [["Ga", 0.9974, 0.4982, 0.6013], ["Ga", 0.1683, 0.836, 0.6011], ["Ga", 0.9999, 0.9999, 0.6006], ["Ga", 0.166, 0.3358, 0.6008], ["Ga", 0.3365, 0.6658, 0.6014], ["Ga", 0.3375, 0.1681, 0.6006], ["Ga", 0.4991, 0.4988, 0.5999], ["Ga", 0.67, 0.8372, 0.6027], ["Ga", 0.499, 0.9982, 0.6011], ["Ga", 0.6671, 0.3369, 0.6012], ["Ga", 0.836, 0.6672, 0.6016], ["Ga", 0.8357, 0.1673, 0.6012], ["N", 0.1676, 0.6662, 0.589], ["N", 0.3349, 0.0013, 0.5865], ["N", 0.169, 0.1688, 0.5886], ["N", 0.333, 0.4994, 0.5865], ["N", 0.5024, 0.8331, 0.5877], ["N", 0.5016, 0.3343, 0.5865], ["N", 0.6683, 0.6687, 0.589], ["N", 0.8335, 0.0008, 0.5868], ["N", 0.6674, 0.1682, 0.5889], ["N", 0.8337, 0.5007, 0.5868], ["N", 0.0009, 0.8337, 0.5875], ["N", 0.0001, 0.3342, 0.587], ["Ga", 0.1668, 0.6665, 0.5463], ["Ga", 0.3337, 0.0002, 0.5453], ["Ga", 0.1672, 0.1672, 0.546], ["Ga", 0.3331, 0.4999, 0.5453], ["Ga", 0.5007, 0.8333, 0.5459], ["Ga", 0.5004, 0.3333, 0.5452], ["Ga", 0.6673, 0.6676, 0.5462], ["Ga", 0.8329, 0.9999, 0.5455], ["Ga", 0.6668, 0.167, 0.5462], ["Ga", 0.8334, 0.5001, 0.5455], ["Ga", 0.0001, 0.8332, 0.5457], ["Ga", 0.9999, 0.3335, 0.5455], ["N", 0.0, 0.5, 0.5318], ["N", 0.1667, 0.8333, 0.5318], ["N", 0.0, 0.0, 0.5318], ["N", 0.1667, 0.3333, 0.5318], ["N", 0.3333, 0.6667, 0.5318], ["N", 0.3333, 0.1667, 0.5318], ["N", 0.5, 0.5, 0.5318], ["N", 0.6667, 0.8333, 0.5318], ["N", 0.5, 0.0, 0.5318], ["N", 0.6667, 0.3333, 0.5318], ["N", 0.8333, 0.6667, 0.5318], ["N", 0.8333, 0.1667, 0.5318], ["Ga", 0.0, 0.5, 0.4899], ["Ga", 0.1667, 0.8333, 0.4899], ["Ga", 0.0, 0.0, 0.4899], ["Ga", 0.1667, 0.3333, 0.4899], ["Ga", 0.3333, 0.6667, 0.4899], ["Ga", 0.3333, 0.1667, 0.4899], ["Ga", 0.5, 0.5, 0.4899], ["Ga", 0.6667, 0.8333, 0.4899], ["Ga", 0.5, 0.0, 0.4899], ["Ga", 0.6667, 0.3333, 0.4899], ["Ga", 0.8333, 0.6667, 0.4899], ["Ga", 0.8333, 0.1667, 0.4899], ["N", 0.1667, 0.6667, 0.4762], ["N", 0.3333, 1.0, 0.4762], ["N", 0.1667, 0.1667, 0.4762], ["N", 0.3333, 0.5, 0.4762], ["N", 0.5, 0.8333, 0.4762], ["N", 0.5, 0.3333, 0.4762], ["N", 0.6667, 0.6667, 0.4762], ["N", 0.8333, 1.0, 0.4762], ["N", 0.6667, 0.1667, 0.4762], ["N", 0.8333, 0.5, 0.4762], ["N", 0.0, 0.8333, 0.4762], ["N", 1.0, 0.3333, 0.4762], ["Ga", 0.1667, 0.6667, 0.4342], ["Ga", 0.3333, 1.0, 0.4342], ["Ga", 0.1667, 0.1667, 0.4342], ["Ga", 0.3333, 0.5, 0.4342], ["Ga", 0.5, 0.8333, 0.4342], ["Ga", 0.5, 0.3333, 0.4342], ["Ga", 0.6667, 0.6667, 0.4342], ["Ga", 0.8333, 1.0, 0.4342], ["Ga", 0.6667, 0.1667, 0.4342], ["Ga", 0.8333, 0.5, 0.4342], ["Ga", 0.0, 0.8333, 0.4342], ["Ga", 1.0, 0.3333, 0.4342], ["N", 0.0, 0.5, 0.4205], ["N", 0.1667, 0.8333, 0.4205], ["N", 0.0, 0.0, 0.4205], ["N", 0.1667, 0.3333, 0.4205], ["N", 0.3333, 0.6667, 0.4205], ["N", 0.3333, 0.1667, 0.4205], ["N", 0.5, 0.5, 0.4205], ["N", 0.6667, 0.8333, 0.4205], ["N", 0.5, 0.0, 0.4205], ["N", 0.6667, 0.3333, 0.4205], ["N", 0.8333, 0.6667, 0.4205], ["N", 0.8333, 0.1667, 0.4205], ["Ga", 0.0, 0.5, 0.3786], ["Ga", 0.1667, 0.8333, 0.3786], ["Ga", 0.0, 0.0, 0.3786], ["Ga", 0.1667, 0.3333, 0.3786], ["Ga", 0.3333, 0.6667, 0.3786], ["Ga", 0.3333, 0.1667, 0.3786], ["Ga", 0.5, 0.5, 0.3786], ["Ga", 0.6667, 0.8333, 0.3786], ["Ga", 0.5, 0.0, 0.3786], ["Ga", 0.6667, 0.3333, 0.3786], ["Ga", 0.8333, 0.6667, 0.3786], ["Ga", 0.8333, 0.1667, 0.3786], ["N", 0.1667, 0.6667, 0.3649], ["N", 0.3333, 1.0, 0.3649], ["N", 0.1667, 0.1667, 0.3649], ["N", 0.3333, 0.5, 0.3649], ["N", 0.5, 0.8333, 0.3649], ["N", 0.5, 0.3333, 0.3649], ["N", 0.6667, 0.6667, 0.3649], ["N", 0.8333, 1.0, 0.3649], ["N", 0.6667, 0.1667, 0.3649], ["N", 0.8333, 0.5, 0.3649], ["N", 0.0, 0.8333, 0.3649], ["N", 1.0, 0.3333, 0.3649], ["H", 0.3333, 1.0, 0.343], ["H", 0.1667, 0.1667, 0.343], ["H", 0.3333, 0.5, 0.343], ["H", 0.5, 0.8333, 0.343], ["H", 0.6667, 0.6667, 0.343], ["H", 0.6667, 0.1667, 0.343], ["H", 0.8333, 0.5, 0.343], ["H", 0.0, 0.8333, 0.343], ["H", 1.0, 0.3333, 0.343], ["Ga", 0.9977, 0.5011, 0.002], ["Ga", 0.1653, 0.8318, 0.9982], ["Ga", 0.9996, 0.9976, 0.0007], ["Ga", 0.1641, 0.3312, 0.001], ["Ga", 0.3362, 0.6672, 0.0003], ["Ga", 0.3298, 0.1635, 0.0005], ["Ga", 0.5003, 0.4996, 0.0002], ["Ga", 0.6675, 0.8325, 0.9993], ["Ga", 0.4998, 0.0038, 0.9995], ["Ga", 0.664, 0.3334, 1.0], ["Ga", 0.8319, 0.6656, 0.9998], ["Ga", 0.8342, 0.1661, 0.9991], ["N", 0.1699, 0.6685, 0.0133], ["N", 0.3312, 0.9968, 0.0135], ["N", 0.1653, 0.1645, 0.0142], ["N", 0.3324, 0.4978, 0.0136], ["N", 0.5027, 0.8378, 0.013], ["N", 0.4963, 0.3312, 0.0137], ["N", 0.6661, 0.6668, 0.014], ["N", 0.8335, 0.9992, 0.0136], ["N", 0.6686, 0.1689, 0.0131], ["N", 0.8281, 0.4986, 0.0144], ["N", 0.9997, 0.8309, 0.0136], ["N", 0.9977, 0.3336, 0.0139], ["Ga", 0.1677, 0.6679, 0.0553], ["Ga", 0.3329, 0.999, 0.0553], ["Ga", 0.1666, 0.1662, 0.0558], ["Ga", 0.3334, 0.4996, 0.0555], ["Ga", 0.501, 0.8346, 0.0551], ["Ga", 0.4995, 0.3332, 0.0555], ["Ga", 0.667, 0.6671, 0.0555], ["Ga", 0.8332, 0.9998, 0.0553], ["Ga", 0.6673, 0.1672, 0.0552], ["Ga", 0.8319, 0.4999, 0.0558], ["Ga", 0.0001, 0.8328, 0.0553], ["Ga", 0.9992, 0.3329, 0.0556], ["N", 0.0, 0.5, 0.0694], ["N", 0.1667, 0.8333, 0.0694], ["N", 0.0, 0.0, 0.0694], ["N", 0.1667, 0.3333, 0.0694], ["N", 0.3333, 0.6667, 0.0694], ["N", 0.3333, 0.1667, 0.0694], ["N", 0.5, 0.5, 0.0694], ["N", 0.6667, 0.8333, 0.0694], ["N", 0.5, 0.0, 0.0694], ["N", 0.6667, 0.3333, 0.0694], ["N", 0.8333, 0.6667, 0.0694], ["N", 0.8333, 0.1667, 0.0694], ["Ga", 0.0, 0.5, 0.1113], ["Ga", 0.1667, 0.8333, 0.1113], ["Ga", 0.0, 0.0, 0.1113], ["Ga", 0.1667, 0.3333, 0.1113], ["Ga", 0.3333, 0.6667, 0.1113], ["Ga", 0.3333, 0.1667, 0.1113], ["Ga", 0.5, 0.5, 0.1113], ["Ga", 0.6667, 0.8333, 0.1113], ["Ga", 0.5, 0.0, 0.1113], ["Ga", 0.6667, 0.3333, 0.1113], ["Ga", 0.8333, 0.6667, 0.1113], ["Ga", 0.8333, 0.1667, 0.1113], ["N", 0.1667, 0.6667, 0.125], ["N", 0.3333, 1.0, 0.125], ["N", 0.1667, 0.1667, 0.125], ["N", 0.3333, 0.5, 0.125], ["N", 0.5, 0.8333, 0.125], ["N", 0.5, 0.3333, 0.125], ["N", 0.6667, 0.6667, 0.125], ["N", 0.8333, 1.0, 0.125], ["N", 0.6667, 0.1667, 0.125], ["N", 0.8333, 0.5, 0.125], ["N", 0.0, 0.8333, 0.125], ["N", 1.0, 0.3333, 0.125], ["Ga", 0.1667, 0.6667, 0.1669], ["Ga", 0.3333, 1.0, 0.1669], ["Ga", 0.1667, 0.1667, 0.1669], ["Ga", 0.3333, 0.5, 0.1669], ["Ga", 0.5, 0.8333, 0.1669], ["Ga", 0.5, 0.3333, 0.1669], ["Ga", 0.6667, 0.6667, 0.1669], ["Ga", 0.8333, 1.0, 0.1669], ["Ga", 0.6667, 0.1667, 0.1669], ["Ga", 0.8333, 0.5, 0.1669], ["Ga", 0.0, 0.8333, 0.1669], ["Ga", 1.0, 0.3333, 0.1669], ["N", 0.0, 0.5, 0.1807], ["N", 0.1667, 0.8333, 0.1807], ["N", 0.0, 0.0, 0.1807], ["N", 0.1667, 0.3333, 0.1807], ["N", 0.3333, 0.6667, 0.1807], ["N", 0.3333, 0.1667, 0.1807], ["N", 0.5, 0.5, 0.1807], ["N", 0.6667, 0.8333, 0.1807], ["N", 0.5, 0.0, 0.1807], ["N", 0.6667, 0.3333, 0.1807], ["N", 0.8333, 0.6667, 0.1807], ["N", 0.8333, 0.1667, 0.1807], ["Ga", 0.0, 0.5, 0.2226], ["Ga", 0.1667, 0.8333, 0.2226], ["Ga", 0.0, 0.0, 0.2226], ["Ga", 0.1667, 0.3333, 0.2226], ["Ga", 0.3333, 0.6667, 0.2226], ["Ga", 0.3333, 0.1667, 0.2226], ["Ga", 0.5, 0.5, 0.2226], ["Ga", 0.6667, 0.8333, 0.2226], ["Ga", 0.5, 0.0, 0.2226], ["Ga", 0.6667, 0.3333, 0.2226], ["Ga", 0.8333, 0.6667, 0.2226], ["Ga", 0.8333, 0.1667, 0.2226], ["N", 0.1667, 0.6667, 0.2363], ["N", 0.3333, 1.0, 0.2363], ["N", 0.1667, 0.1667, 0.2363], ["N", 0.3333, 0.5, 0.2363], ["N", 0.5, 0.8333, 0.2363], ["N", 0.5, 0.3333, 0.2363], ["N", 0.6667, 0.6667, 0.2363], ["N", 0.8333, 1.0, 0.2363], ["N", 0.6667, 0.1667, 0.2363], ["N", 0.8333, 0.5, 0.2363], ["N", 0.0, 0.8333, 0.2363], ["N", 1.0, 0.3333, 0.2363], ["H", 0.3333, 1.0, 0.2582], ["H", 0.1667, 0.1667, 0.2582], ["H", 0.3333, 0.5, 0.2582], ["H", 0.5, 0.8333, 0.2582], ["H", 0.6667, 0.6667, 0.2582], ["H", 0.6667, 0.1667, 0.2582], ["H", 0.8333, 0.5, 0.2582], ["H", 0.0, 0.8333, 0.2582], ["H", 1.0, 0.3333, 0.2582], ["O", 0.0013, 0.2639, 0.8266], ["Y", 0.8952, 0.2854, 0.7782], ["O", 0.4467, 0.1079, 0.8006], ["O", 0.0869, 0.9414, 0.7342], ["O", 0.8365, 0.1441, 0.9597], ["Ti", 0.0051, 0.6484, 0.9371], ["O", 0.6769, 0.6638, 0.9178], ["Ti", 0.0054, 0.1731, 0.9393], ["O", 0.9776, 0.9957, 0.6394], ["O", 0.1884, 0.1567, 0.8439], ["Ti", 0.8346, 0.5083, 0.6606], ["O", 0.7866, 0.1439, 0.8731], ["O", 0.9841, 0.5323, 0.9644], ["O", 0.2248, 0.0271, 0.6894], ["Ti", 0.5451, 0.0413, 0.7657], ["Ti", 0.6782, 0.1726, 0.6998], ["Ti", 0.0541, 0.1301, 0.8181], ["O", 0.0579, 0.9663, 0.7973], ["O", 0.131, 0.1374, 0.9163], ["Ti", 0.4862, 0.1759, 0.9395], ["O", 0.8247, 0.515, 0.916], ["O", 0.892, 0.982, 0.8321], ["O", 0.9729, 0.4269, 0.8677], ["Y", 0.3106, 0.2728, 0.8883], ["O", 0.984, 0.1377, 0.7776], ["O", 0.3655, 0.6517, 0.6402], ["Ti", 0.4733, 0.6687, 0.8157], ["Y", 0.8702, 0.7424, 0.7224], ["Ti", 0.6694, 0.5034, 0.9346], ["O", 0.576, 0.1356, 0.9079], ["Ti", 0.5042, 0.5024, 0.7111], ["O", 0.1898, 0.8683, 0.6397], ["O", 0.1235, 0.4795, 0.6876], ["O", 0.9219, 0.6354, 0.7551], ["Ti", 0.8539, 0.0079, 0.6612], ["O", 0.7511, 0.3814, 0.7816], ["O", 0.2492, 0.2156, 0.7871], ["O", 0.5283, 0.1869, 0.6848], ["O", 0.4757, 0.9742, 0.6401], ["O", 0.6871, 0.0231, 0.6883], ["O", 0.1159, 0.6009, 0.9167], ["O", 0.9052, 0.9263, 0.6942], ["O", 0.0135, 0.5053, 0.7995], ["O", 0.8629, 0.1697, 0.6403], ["O", 0.6327, 0.4754, 0.6897], ["O", 0.6637, 0.3682, 0.6407], ["Y", 0.5001, 0.8268, 0.671], ["Ti", 0.4338, 0.7808, 0.8779], ["Ti", 0.8281, 0.8265, 0.9337], ["O", 0.9865, 0.4137, 0.7411], ["O", 0.9222, 0.5965, 0.6952], ["O", 0.5606, 0.8908, 0.7558], ["Y", 0.7343, 0.332, 0.885], ["O", 0.3777, 0.9989, 0.7475], ["Ti", 0.9986, 0.3266, 0.6657], ["O", 0.0103, 0.1801, 0.6823], ["O", 0.1445, 0.8318, 0.9584], ["O", 0.829, 0.8397, 0.7627], ["O", 0.9968, 0.8353, 0.9181], ["O", 0.9588, 0.4672, 0.6405], ["O", 0.8503, 0.6496, 0.6406], ["O", 0.537, 0.3564, 0.9118], ["Ti", 0.3368, 0.4875, 0.6601], ["Ti", 0.109, 0.0909, 0.7621], ["O", 0.5541, 0.7568, 0.8511], ["O", 0.5273, 0.7919, 0.9107], ["Ti", 0.9721, 0.2691, 0.8702], ["O", 0.6305, 0.333, 0.9603], ["O", 0.4395, 0.4054, 0.7441], ["O", 0.4666, 0.4653, 0.6388], ["O", 0.6723, 0.1648, 0.7402], ["Ti", 0.3133, 0.0966, 0.8289], ["O", 0.376, 0.6677, 0.962], ["Y", 0.1634, 0.5109, 0.8312], ["O", 0.4354, 0.6097, 0.6907], ["Y", 0.6598, 0.0039, 0.9302], ["O", 0.6809, 0.1198, 0.7979], ["O", 0.1677, 0.7229, 0.7267], ["O", 0.8492, 0.6799, 0.8117], ["Y", 0.6909, 0.9902, 0.8359], ["O", 0.3478, 0.7152, 0.8135], ["O", 0.5113, 0.9625, 0.8603], ["Ti", 0.1486, 0.9903, 0.9348], ["O", 0.1749, 0.3588, 0.8716], ["O", 0.144, 0.193, 0.7298], ["O", 0.163, 0.3674, 0.6404], ["O", 0.338, 0.4727, 0.8161], ["O", 0.6432, 0.68, 0.7272], ["Ti", 0.3338, 0.9953, 0.6591], ["O", 0.0008, 0.9935, 0.9605], ["Ti", 0.0415, 0.5421, 0.7148], ["Ti", 0.0898, 0.0712, 0.7002], ["O", 0.0085, 0.3015, 0.9119], ["O", 0.8427, 0.9807, 0.9174], ["O", 0.8288, 0.6668, 0.96], ["O", 0.3412, 0.4977, 0.9155], ["O", 0.4963, 0.6118, 0.7765], ["O", 0.7099, 0.3396, 0.8404], ["O", 0.4333, 0.1976, 0.8575], ["O", 0.3219, 0.1371, 0.9609], ["Ti", 0.3895, 0.0082, 0.8797], ["O", 0.3603, 0.8978, 0.6904], ["O", 0.8375, 0.322, 0.6863], ["O", 0.3299, 0.8513, 0.898], ["O", 0.5299, 0.3876, 0.8031], ["O", 0.1311, 0.2964, 0.9627], ["O", 0.6708, 0.8254, 0.9593], ["Ti", 0.1798, 0.4895, 0.9023], ["O", 0.6711, 0.8235, 0.802], ["O", 0.3715, 0.1704, 0.6399], ["O", 0.3659, 0.3536, 0.685], ["O", 0.6866, 0.8677, 0.6425], ["O", 0.5155, 0.0426, 0.96], ["O", 0.5248, 0.519, 0.9606], ["Ti", 0.6336, 0.7752, 0.7607], ["Ti", 0.4051, 0.4059, 0.7836], ["Ti", 0.6162, 0.279, 0.8088], ["O", 0.269, 0.6183, 0.8711], ["Ti", 0.8912, 0.564, 0.789], ["O", 0.3183, 0.0792, 0.9104], ["Ti", 0.5028, 0.3221, 0.6655], ["Ti", 0.2496, 0.9081, 0.7206], ["O", 0.2583, 0.943, 0.8485], ["Ti", 0.8645, 0.843, 0.8024], ["Ti", 0.4863, 0.6429, 0.9387]]}, "definitions": "The barrier for holes is the channel's valence edge less the insulator's, and that for electrons is the insulator's conduction edge less the channel's. By our own rule, the glass's valence edge passes over one filled level for every 20 anions, which in oxides usually puts it 0.2 to 0.7 eV under the highest, and with nitrogen can put it further. Its conduction edge passes over up to as many empty levels that are spread over fewer than ten atoms.", "notes_on_the_results": {"known_limit": "Against 12 measured cases on GaN and SiC, ten of this method's conduction edges were within about 0.8 eV, as often high as low. MgO's was about 3 eV too low, and that of an oxide of Al and Ti 1.5 eV too high. So a change in the barrier for electrons between insulators was no better than predicting none. "}, "run_times": ["r²SCAN and HSE06 on the channel's crystal (4 atoms): 11 s on 16 vCPUs (Intel Xeon).", "melt, quench and vibrations of the glass with PET-MAD, 6 runs (116 atoms): 1,840 to 1,941 s each on 4 vCPUs (AMD EPYC).", "r²SCAN relaxation of the glass in the DFT code, 6 runs (116 atoms): 172 to 366 s each on 16 vCPUs (AMD EPYC).", "levels of the glass in the DFT code, once with HSE06 and twice with dielectric-dependent PBE0, 6 runs (116 atoms): 298 to 775 s each on 16 vCPUs (AMD EPYC, Intel Xeon).", "melt and quench of the insulator on the channel with PET-MAD, 10 runs (293 atoms): 1,028 to 1,683 s each on 16 vCPUs (AMD EPYC).", "r²SCAN relaxation of the stack in the DFT code, 10 runs (383 atoms): 350 to 833 s each on 16 vCPUs (AMD EPYC)."]}